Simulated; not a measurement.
{"formula": "Ba14Au6N3", "space_group": "P3m1", "property": "Mössbauer parameters", "of": {"nucleus": "197Au"}, "method": {"name": "r²SCAN", "program": "dft", "known_error": "Those of linear gold(I) were 11 to 38% too small, and those of square-planar gold(III) up to 1.9 mm/s off, most of all where the measured one is near zero."}, "notes": ["Spin–orbit coupling is left out, which can move the gradients at and beside Au. In our tests it moved some heavy elements' by next to nothing, and Bi's in Bi₂Se₃ by over half.", "The line was fitted to shifts from −1.47 to +2.45 mm/s, so one outside that range may be further off."], "values": {"sites": {"Au1": {"isomer_shift_mm_per_s": null, "quadrupole_splitting_mm_per_s": 2.76, "Vzz_1e21_V_per_m2": 24.9, "asymmetry": 0.53, "Vzz_axis": "at 43° to its shortest bond (to Ba)"}, "Au2": {"isomer_shift_mm_per_s": null, "quadrupole_splitting_mm_per_s": 1.68, "Vzz_1e21_V_per_m2": 15.3, "asymmetry": 0.45, "Vzz_axis": "at 45° to its shortest bond (to Ba)"}}}, "structure": {"cell": {"a": 11.559, "c": 7.376}, "sites": [["Ba", "1a", 0, 0, 0], ["Ba", "1b", "1/3", "2/3", 0.4951], ["Ba", "3d", 0.1135, 0.8865, 0.4823], ["Ba", "3d", 0.2186, 0.7814, 0.9735], ["Ba", "3d", 0.5566, 0.4434, 0.6506], ["Ba", "3d", 0.7778, 0.2222, 0.2021], ["Au", "3d", 0.4747, 0.5253, 0.2671], ["Au", "3d", 0.8553, 0.1447, 0.7771], ["N", "1a", 0, 0, 0.3435], ["N", "1b", "1/3", "2/3", 0.8386], ["N", "1c", "2/3", "1/3", 0.4301]], "relaxed_in": "r²SCAN", "starting_structure": "a calculated one from the Alexandria database"}, "ground_state": {"method": "r²SCAN", "program": "dft", "energy_above_hull_meV_per_atom": 31, "magnetic_order": "none"}, "notes_on_the_results": {"notes": ["The parameters are for atoms at rest. Velocities are for the γ ray of 77.3 keV. The splitting has the sign of eQVzz, for the ground level's tabulated quadrupole moment Q of +547 mb (Stone, IAEA, INDC(NDS)-0833, 2021). A site's number counts its element's sites in the structure's order.", "At Au1 the isomer shift comes out as +7.63 mm/s.", "At Au2 the isomer shift comes out as +7.30 mm/s.", "By Löwdin's projections in the DFT code, Au1's d orbitals hold 9.71 electrons, and dxy + dx²−y² − (dxz + dyz)/2 − dz² is +0.01, with z along the axis of Vzz; Au2's d orbitals hold 9.73 electrons, and dxy + dx²−y² − (dxz + dyz)/2 − dz² is +0.01, with z along the axis of Vzz. These counts move charge from anions to cations, so they compare only between sites with like neighbours, and to about 0.03 electron. A positive imbalance makes Vzz more positive, but uneven p orbitals, which aren't counted, often outweigh it.", "The isomer shift is against a source in Pt, from the density at the nucleus by a straight line that is fitted to the measured shifts of 12 sites. It misses those by nearly a fifth of their range, so the shift isn't given as a value.", "The remaining notes are on the crystal's structure and ground state.", "The crystal's relaxation began in space group P3 with 23 atoms in the primitive cell, and ended within 0.03 Å of the higher symmetry of space group P3m1."]}, "run_times": {"this_property": ["r²SCAN single point with electric field gradients (23 atoms, 243 k-points): 1.7 min on 16 vCPUs (Intel Xeon).", "r²SCAN single point with electric field gradients on a coarser k-mesh as a check (23 atoms, 144 k-points): 2.6 min on 4 vCPUs (Intel Xeon).", "r²SCAN single point (23 atoms, 144 k-points): 2.3 min on 16 vCPUs (Intel Xeon).", "Together these used 74 vCPU-minutes."]}}